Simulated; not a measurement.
{"formula": "FeNbTe3", "space_group": "P2_1/m", "property": "electric field gradients and quadrupole couplings", "method": {"name": "r²SCAN+rVV10", "program": "dft", "known_error": "In our tests on 74 crystals, none a known magnet or with a U, 83 quadrupole couplings lay typically 10% from the measured ones, but small ones can be far off, and in four salts with nearly degenerate d orbitals Fe's Mössbauer splittings were mostly 1.6 to 3 times too large."}, "notes": ["The gradients are for atoms at rest. Vzz is the tensor's principal value of largest size. A coupling is the size of eQVzz/h, for the isotope's tabulated quadrupole moment Q (Stone, IAEA, INDC(NDS)-0833, 2021). A site's number counts its element's sites in the structure's order.", "Spin–orbit coupling is left out, which can move the gradients at and beside Te. In our tests it moved some heavy elements' by next to nothing, and Bi's in Bi₂Se₃ by over half.", "The gradients are those of the magnetic state, whose order, uneven filling of the orbitals or slight distortion can give a site a gradient or an asymmetry that the structure's symmetry forbids. Where it makes a site's atoms differ, the largest is given. An NQR line leaves out the hyperfine field of that order, which would split it.", "The remaining notes are on the crystal's structure and ground state.", "r²SCAN's large moments can open a gap in a chalcogenide or pnictide of Fe, Co or Ni that is really a metal, as FeSe is, though a real gap may also be over twice as wide.", "r²SCAN+rVV10 can choose the wrong magnetic order, or give one to a crystal that really has none."], "structure": {"cell": {"a": 7.615, "b": 3.689, "c": 10.475, "beta": 114.43}, "sites": [["Fe", "2e", 0.0354, 0.25, 0.4036], ["Nb", "2e", 0.9625, 0.25, 0.8028], ["Te", "2e", 0.2291, 0.25, 0.6777], ["Te", "2e", 0.3239, 0.25, 0.3401], ["Te", "2e", 0.7813, 0.25, 0.9977]], "relaxed_in": "r²SCAN+rVV10", "starting_structure": "a calculated one, made by putting other elements into a structure from the Materials Project or the Crystallography Open Database and relaxing it with the learned potential PET-OMat"}, "values": {"sites": {"Fe": {"Vzz_1e21_V_per_m2": -6.81, "asymmetry": 0.17}, "Nb": {"Vzz_1e21_V_per_m2": 2.5, "asymmetry": 0.45, "Vzz_axis": "along b", "isotope": "93Nb", "quadrupole_coupling_size_MHz": 19.3, "highest_NQR_line_MHz": 3.16}, "Te1": {"Vzz_1e21_V_per_m2": -10.3, "asymmetry": 0.08}, "Te2": {"Vzz_1e21_V_per_m2": -11.7, "asymmetry": 0.32}, "Te3": {"Vzz_1e21_V_per_m2": 19.9, "asymmetry": 0.73}}}, "ground_state": {"method": "r²SCAN+rVV10", "program": "dft", "energy_above_hull_meV_per_atom": 6, "magnetic_order": "antiferromagnetic"}, "notes_on_the_results": {"notes": ["By Löwdin's projections, Nb's d orbitals hold 4.29 electrons, and dxy + dx²−y² − (dxz + dyz)/2 − dz² is +0.02, with z along the axis of Vzz. These counts move charge from anions to cations, so they compare only between sites with like neighbours, and to about 0.03 electron. A positive imbalance makes Vzz more positive, but uneven p orbitals, which aren't counted, often outweigh it."]}, "run_times": {"this_property": ["r²SCAN+rVV10 single point with electric field gradients (10 atoms, 144 k-points, spin-polarised): 48 s on 16 vCPUs (AMD EPYC).", "r²SCAN+rVV10 single point (10 atoms, 144 k-points, spin-polarised): 2.2 min on 16 vCPUs (Intel Xeon).", "Together these used 48 vCPU-minutes."]}}